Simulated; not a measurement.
{"formula": "Se2S", "space_group": "P1", "property": "relaxed structure and formation energy", "method": {"name": "r²SCAN+rVV10", "program": "dft", "known_error": "On crystals of molecules or chains in our tests, it missed measured formation enthalpies by 0.07 eV per atom and volumes by 3% on average. Its competing phases and elements may have used one too. Put on one zero, their energies agreed within 0.13 meV per atom in nine of ten, but about one magnetic run in fifty ended in another state."}, "notes": ["The hull is built from a list of measured and predicted phases of these elements, in the same method. Most of those were relaxed by a learned potential and then loosely by DFT, which in a few left the potential's cell as it was.", "A label such as Se1 counts that element's sites, in the structure's order.", "The formation energy is relative to trigonal Se and orthorhombic S₈.", "The gap in r²SCAN+rVV10 is typically 20 to 30% too narrow, by our tests."], "caution": "Some of these results are doubtful; see the notes after them.", "values": {"formation_energy_eV_per_atom": 0.059, "energy_above_hull_meV_per_atom": 59, "cohesive_energy_eV_per_atom": 2.77, "band_gap_eV": 1.4, "gap_is_direct": false, "least_direct_gap_eV": 1.49, "density_g_per_cm3": 3.58, "volume_Å3_per_atom": 29.4, "magnetic_order": "none", "dimensions_of_bonding": 1, "is_polar": true, "nearest_neighbours_Å": {"Se–S": 2.2, "Se–Se": 2.35}, "neighbours": {"Se1": "1 S at 2.20 Å and 1 Se at 2.35 Å (S–Se–Se 105°)", "Se2": "2 Se at 2.35 Å (104° apart)", "Se3": "2 S at 2.20 and 2.21 Å (105° apart)", "Se4": "1 S at 2.20 Å and 1 Se at 2.35 Å (S–Se–Se 103°)", "S1": "2 Se at 2.20 Å (106° apart)", "S2": "2 Se at 2.20 and 2.21 Å (108° apart)"}, "lowest_mixture_of_other_formulas": [{"formula": "Se", "share_of_atoms": 0.667}, {"formula": "S", "share_of_atoms": 0.333}], "energy_above_that_mixture_meV_per_atom": 59}, "structure": {"cell": {"a": 5.68, "b": 5.726, "c": 5.584, "alpha": 81.74, "beta": 88.68, "gamma": 78.94}, "sites": [["Se", "1a", 0, 0, 0], ["Se", "1a", 0.0288, 0.5848, 0.1151], ["Se", "1a", 0.4522, 1.001, 0.5598], ["Se", "1a", 0.631, 0.5391, 0.1909], ["S", "1a", 0.0604, 0.0471, 0.6067], ["S", "1a", 0.5773, 0.6106, 0.5678]], "relaxed_in": "r²SCAN+rVV10", "before_relaxation": {"source": "a calculated one from the Alexandria database", "space_group": "P1", "cell": {"a": 5.93, "b": 5.955, "c": 7.165, "alpha": 78.65, "beta": 79.22, "gamma": 72.95}, "sites": [["Se", "1a", 0, 0, 0], ["Se", "1a", 0.0579, 0.5989, 0.1487], ["Se", "1a", 0.4196, 0.9955, 0.5762], ["Se", "1a", 0.676, 0.5398, 0.2698], ["S", "1a", 0.0422, 0.0007, 0.6857], ["S", "1a", 0.6161, 0.6157, 0.5689]]}}, "notes_on_the_results": {"notes": ["DFT reaches this structure both by itself and after a learned potential has taken the relaxation's first steps. No distortion of lower symmetry was looked for, except any that an order of spins or orbitals brings, so the crystal may be unstable against one.", "The crystal's relaxation moved far from the starting structure.", "The strongest bonds, judged by their lengths, form chains, and the shortest contact between those is Se–Se at 3.41 Å.", "Another structure of this formula, one built by analogy with a form of TeSe₂, in space group C2, lies 24 meV per atom below the crystal. That structure has a formation energy of 0.036 eV per atom and 26.0 Å³ per atom, and is listed with 3 atoms in its primitive cell. On its own mesh of k-points, that structure's gap is 1.4 eV in r²SCAN+rVV10.", "No moments survive from a start with parallel spins.", "The band gap is indirect, from a point near k = (0.17, 0.49, −0.19) to a point near k = (0.51, 0.28, 0.52). The least direct gap lies at a point near k = (0.49, 0.24, 0.51). Here k is in the reciprocal axes of the conventional cell."]}, "run_times": {"relaxation_and_ground_state": ["The learned potential PET-MAD, first guess at the structure, which DFT may not use (6 atoms): 10 s on 4 vCPUs (Intel Xeon).", "r²SCAN+rVV10 single point, 2 runs (6 atoms, 48 k-points, spin-polarised): 16 to 24 s each on 4 vCPUs (AMD EPYC).", "r²SCAN+rVV10 relaxation, 4 runs (6 atoms): from 11 s (36 k-points, 10 steps) to 39 s (240 k-points, 7 steps) on 16 vCPUs (AMD EPYC), summing to 78 s.", "r²SCAN+rVV10 relaxation (6 atoms, 36 k-points, 6 steps): 20 s on 4 vCPUs (AMD EPYC).", "r²SCAN+rVV10 single point with band energies (6 atoms, 60 k-points, bands at 196 k-points): 12 s on 16 vCPUs (AMD EPYC).", "r²SCAN+rVV10 single point with band energies, 3 runs (6 atoms, 60 k-points): from 16 s (bands at 15 k-points) to 26 s (bands at 78 k-points) on 4 vCPUs (AMD EPYC), summing to 65 s.", "Together these used 33 vCPU-minutes."]}}